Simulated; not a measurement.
{"formula": "Ba2Zn4GeSi3", "space_group": "P-4m2", "property": "electric field gradients and quadrupole couplings", "method": {"name": "r²SCAN", "program": "dft", "known_error": "In our tests on 74 crystals, 83 quadrupole couplings of various elements lay typically 10% from the measured ones, and within 25% four times in five, though small ones can be far off."}, "notes": ["The gradients are for atoms at rest. Vzz is the tensor's principal value of largest size. A coupling is the size of eQVzz/h, for the isotope's tabulated quadrupole moment Q (Stone, IAEA, INDC(NDS)-0833, 2021). A site's number counts its element's sites in the structure's order."], "caution": "Some of these results are doubtful; see the notes after them.", "values": {"sites": {"Ba": {"Vzz_1e21_V_per_m2": 3.99, "asymmetry": 0.1, "isotope": "137Ba", "quadrupole_coupling_size_MHz": 22.8, "highest_NQR_line_MHz": 11.4}, "Zn1": {"Vzz_1e21_V_per_m2": -2.23, "asymmetry": 0.0, "Vzz_axis": "along c", "isotope": "67Zn", "quadrupole_coupling_size_MHz": 6.58, "highest_NQR_line_MHz": 1.97}, "Zn2": {"Vzz_1e21_V_per_m2": -2.22, "asymmetry": 0.0, "Vzz_axis": "along c", "isotope": "67Zn", "quadrupole_coupling_size_MHz": 6.55, "highest_NQR_line_MHz": 1.96}, "Zn3": {"Vzz_1e21_V_per_m2": -2.62, "asymmetry": 0.34, "Vzz_axis": "along c (towards a neighbouring Si)", "isotope": "67Zn", "quadrupole_coupling_size_MHz": 7.72, "highest_NQR_line_MHz": 2.27}, "Ge": {"Vzz_1e21_V_per_m2": -16.0, "asymmetry": 0.0, "isotope": "73Ge", "quadrupole_coupling_size_MHz": 75.7, "highest_NQR_line_MHz": 12.6}, "Si1": {"Vzz_1e21_V_per_m2": -5.53, "asymmetry": 0.0}, "Si2": {"Vzz_1e21_V_per_m2": 0.4, "asymmetry": 0.09}}}, "structure": {"cell": {"a": 4.439, "c": 10.554}, "sites": [["Ba", "2g", 0, 0.5, 0.2455], ["Zn", "1a", 0, 0, 0], ["Zn", "1b", 0.5, 0.5, 0], ["Zn", "2g", 0, 0.5, 0.6316], ["Ge", "1c", 0.5, 0.5, 0.5], ["Si", "1d", 0, 0, 0.5], ["Si", "2g", 0, 0.5, 0.8723]], "relaxed_in": "r²SCAN", "starting_structure": "a calculated one from the Alexandria database"}, "ground_state": {"method": "r²SCAN", "program": "dft", "energy_above_hull_meV_per_atom": 38, "magnetic_order": "none"}, "notes_on_the_results": {"notes": ["At Ba, Ge, Si1 and Si2, a coarser mesh of k-points may change the gradient by up to a quarter, or by 0.04 × 10²¹ V/m² where it is small."]}, "run_times": {"this_property": ["r²SCAN single point with electric field gradients, 2 runs (10 atoms): 14 s (968 k-points) and 29 s (1,960 k-points) on 16 vCPUs (AMD EPYC)."]}}